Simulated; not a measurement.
{"formula": "ZnAlAsSe", "space_group": "R3m", "property": "refractive index and optical absorption", "method": {"name": "r²SCAN by independent particles, moved to HSE06's gap, without excitons, local fields, phonons or spin–orbit coupling", "program": "dft", "known_error": "In our tests on 54 crystals with direct gaps over 1.2 eV, it missed the refractive index measured below the gap by 3% on average, while Abbe numbers were about a quarter too high, and absorption near the edge was often only half the measured."}, "notes": ["The onsets share the error of HSE06's gap. In our tests on 150 semiconductors to which it gave 1 to 4 eV, HSE06 missed the measured gap by 0.3 eV on average, and was up to about 1 eV too narrow in ionic ones.", "The remaining notes are on the crystal's structure and ground state.", "The gap in r²SCAN is typically 20 to 30% too narrow, by our tests."], "caution": "Some of these results are doubtful; see the notes after them.", "values": {"refractive_index_at_long_wavelengths": 2.65, "electronic_permittivity": 7.0, "refractive_index_at_589_nm": 2.85, "refractive_index_at_589_nm_by_polarisation": {"across c": 2.84, "along c": 2.87}, "birefringence_at_long_wavelengths": 0.019, "birefringence_at_589_nm": 0.028, "abbe_number": null, "onset_of_direct_absorption_at_1_per_μm_eV": 2.56, "onset_above_band_gap_eV": 0.14, "onset_of_direct_absorption_at_10_per_μm_eV": 3.72, "direct_absorption_at_589_nm_per_μm": 0, "efficiency_of_an_ideal_solar_cell_0.5_μm_thick_by_direct_absorption_percent": 11.1}, "structure": {"cell": {"a": 4.011, "c": 19.63}, "sites": [["Zn", "3a", 0, 0, 0], ["Al", "3a", 0, 0, 0.496], ["As", "3a", 0, 0, 0.1234], ["Se", "3a", 0, 0, 0.6205]], "relaxed_in": "r²SCAN", "starting_structure": "a calculated one, made by putting other elements into a structure from the Materials Project or the Crystallography Open Database and relaxing it with the learned potential PET-OMat"}, "ground_state": {"method": "r²SCAN", "program": "dft", "energy_above_hull_meV_per_atom": 1, "magnetic_order": "none"}, "notes_on_the_results": {"notes": ["Every transition is moved up by 0.42 eV, which makes the least direct gap 2.42 eV, as in HSE06. That is also its band gap.", "The transition across r²SCAN's least direct gap, at Γ, is allowed: its Kane energy 2|p|²/m is 5.1 eV, as a mean over polarisations (7.6 across c and 0.00 along c). That is summed over the 2 transitions within about 0.03 eV of the lowest. Another strong transition lies only 0.14 eV higher, and isn't counted.", "Some polarisation reaches 1 per μm at 2.50 eV, and at 2.59 eV all of them do, a spread of 0.09 eV. By axis, it is first reached at 2.50 eV across c and 2.59 eV along c.", "Up to 9 eV, the mean ε₂, smoothed, has a peak of 16 at 5.6 eV.", "The mean index rises by 0.2075 from 656 to 486 nm, for an Abbe number of 8.9, which doesn't count, since the crystal absorbs at or near those wavelengths.", "Sunlight (AM1.5G) offers 7.2 mA/cm² above the band gap of 2.42 eV, of which a film 500 nm thick on a mirror, with no reflection at its front, absorbs 5.7. With only the radiative loss of a perfect absorber with that gap, a film's efficiency would be 11.1%.", "Spin–orbit coupling, which is left out, narrows the least direct gap by 0.11 eV, and may move the onsets by as much."]}, "run_times": {"this_property": ["HSE06 single point (4 atoms, 108 k-points): 10 s on 16 vCPUs (AMD EPYC).", "r²SCAN single point with independent-particle optics, 2 runs (4 atoms, 196 k-points): 9 s (1 k-point for the optics, 8 empty bands) and 36 s (18 empty bands) on 4 vCPUs (AMD EPYC).", "Together these used 5.7 vCPU-minutes."]}}